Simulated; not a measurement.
{"step": "(MeCp)* + O* → cyclo[C(CH2)CHCHCHCH]* + OH*", "abbreviations": {"MeCp": "methylcyclopentadienyl, C6H7"}, "face": "Rh(100)", "about": "Part of a network of reactions for the thermal atomic layer deposition of Rh on itself. The slab was cut from the crystal at rev-vdW-DF2's lattice (a = 3.811 Å), and is 7.6 Å thick, with its lowest 60% of atoms held. In rev-vdW-DF2 its surface energy is 14% above that of the lowest face that was tried, (111). In rev-vdW-DF2's tests of this slab with Cl, CO and an adatom, a finer k-mesh than the energies' moved an energy of adsorption by up to 0.01 eV (0.6%), a wider cell (where the site was the same) by 0.007 eV (0.4%), and more held layers by 0.02 eV (1.1%), where the percentages are of those energies' mean size.", "method": "Plane-wave PAW DFT in our DFT code. rev-vdW-DF2 made the structures and vibrations, from starts that learned potentials proposed, and r²SCAN+rVV10, optB88-vdW and RPBE are single points on those structures. optB88-vdW is close kin to rev-vdW-DF2, so their agreement shows little, and RPBE has no dispersion, so it binds large fragments too weakly. A star marks what is adsorbed. Each fragment is alone in its cell on a clean face, where a film that grows is crowded and rough. Energies are electronic, with no zero-point energy unless they say so. The slab is Rh80, with its lowest 48 atoms held, in a cell of 1.16 nm² by 25 Å, with a dipole correction. Its k-mesh is 2×2 shifted for structures and 3×3 for energies, which are extrapolated from a Gaussian smearing of 0.2 eV. Each energy had a search for lower electronic states. rev-vdW-DF2's also tested for a magnet, and the other methods have spin only where it found one. Wavenumbers are with the slab held still, so by the reduced mass the stretch of a bond to one of its atoms is too low, by up to about half where that atom is much the lighter. Reactants and products are each at their lowest found, and apart, from runs that aren't among those timed here. Atoms count as bonded within 1.22 times the sum of their covalent radii plus 0.1 Å, and hollows of different stacking aren't told apart.", "search": "The learned potential PET-MAD began 18 scans and 40 guesses with the bonds half made, and refined the lowest, which it also tried at 24 other places. Another learned potential climbed from 32 copies of the lowest tops. DFT tried 2 of the lowest paths, and a lower one may exist. Moves between sites and conformers are taken to be faster than the step. One calculator jumped between all these structures, which is the likely cause of any warning on its trajectory's energy.", "known_errors": ["Against 15 barriers of small molecules on Ru, Rh, Ir and NiAl, derived from measurements (three are those of functionals that match molecular beams, one of them RPBE), the mean absolute error was 0.41 eV (46% of the mean size) in rev-vdW-DF2, 0.50 (55%) in r²SCAN+rVV10, 0.35 (39%) in optB88-vdW and 0.16 (18%) in RPBE. On average rev-vdW-DF2 put the 7 from the gas 0.56 eV (77%) too low, the 5 splittings on the surface 0.29 eV (31%) too low and the 3 recombinations 0.28 eV (22%) too high. In rev-vdW-DF2, 29 differences between them of over 0.2 eV (0.87 on average) were 58% off, and 86% had the right sign. So rev-vdW-DF2 missed our pass mark (0.2 eV and 25%, with differences under 50% off and 85% right in sign). RPBE met it. Trends between faces are barely tested. No measured case had a halogen, a precursor or a large ligand, or was on Mo or a silicide.", "A random 162 steps were searched again on PET-MAD alone, about three times as hard and from another seed. In rev-vdW-DF2 its top was over 0.1 eV lower (about 14% of a typical barrier) in 24, and that much higher in 11. Only 10 of the lower ones were converged saddles that lead to the products, and those were at most 0.5 eV lower.", "As a test of the program alone, VASP made r²SCAN+rVV10 single points on the same structures for 1099 steps of smaller fragments without spin. Its barriers differed from our DFT code's by a mean 0.004 eV (0.6% of their mean size), and by at most 0.03."], "outcome": "The top is a saddle that was converged on DFT's forces, with a negative curvature along its mode. DFT relaxations from its two sides gave the structures before and after it. Those could stop at 0.05 eV/Å, so either may be a shelf and no true minimum.", "top_above_the_reactants_eV": {"rev-vdW-DF2": 0.75, "r²SCAN+rVV10": 0.8, "optB88-vdW": 0.82, "RPBE": 0.84, "range": "0.09 eV, 11% of their mean size (0.07 eV without RPBE)"}, "reaction_energy_eV": {"rev-vdW-DF2": -0.36, "r²SCAN+rVV10": -0.4, "optB88-vdW": -0.36, "RPBE": -0.36, "range": "0.04 eV, 11% of their mean size (0.04 eV without RPBE)", "signs": "agree"}, "rates": {"about": "By transition-state theory, at kT/h over the highest in free energy of the top and the two sides, with no tunnelling, diffusion or count of equivalent paths. Where two fragments meet, a constant is per site, and is to be multiplied by both coverages. The adsorbate's atoms vibrate harmonically on a rigid slab, with imaginary modes and those under 50 cm⁻¹ raised to that, which understates the entropy of what is loosely bound.", "°C": [200, 300, 400], "forward": {"rev-vdW-DF2_zero_point_change_to_the_top_eV": -0.13, "rev-vdW-DF2_prefactor_over_the_top_at_300_°C_per_s": "6.5e+11", "log10_rate_constant_per_s": {"rev-vdW-DF2": [5.2, 6.4, 7.2], "r²SCAN+rVV10": [4.7, 5.9, 6.8], "optB88-vdW": [4.5, 5.8, 6.7], "RPBE": [4.2, 5.5, 6.5], "range": [1.0, 0.9, 0.7], "range_without_RPBE": [0.7, 0.6, 0.5]}}, "backward": {"rev-vdW-DF2_zero_point_change_to_the_top_eV": -0.16, "rev-vdW-DF2_prefactor_over_the_top_at_300_°C_per_s": "3.0e+12", "log10_rate_constant_per_s": {"rev-vdW-DF2": [2.3, 4.1, 5.4], "r²SCAN+rVV10": [1.4, 3.4, 4.7], "optB88-vdW": [1.7, 3.6, 4.9], "RPBE": [1.4, 3.3, 4.7], "range": [0.9, 0.8, 0.7], "range_without_RPBE": [0.9, 0.7, 0.7]}}}, "in_rev-vdW-DF2": {"apart": {"(MeCp)*": "C to 1 Rh (×4); C to 2 Rh", "O*": "O to 4 Rh", "cyclo[C(CH2)CHCHCHCH]*": "C to 1 Rh (×6)", "OH*": "O to 2 Rh"}, "along_the_path": {"before": {"eV_against_the_top_on_the_structures_mesh": -0.66, "parting_C1–H2_Å": 1.1, "forming_H2–O14_Å": 3.79, "bonded": "C to 1 Rh (×4); C to 2 Rh; O to 2 Rh"}, "top": {"eV_against_the_top_on_the_structures_mesh": 0.0, "parting_C1–H2_Å": 1.44, "forming_H2–O14_Å": 1.43, "bonded": "C to 1 Rh (×6); H to 1 Rh; O to 2 Rh"}, "after": {"eV_against_the_top_on_the_structures_mesh": -0.96, "parting_C1–H2_Å": 2.4, "forming_H2–O14_Å": 0.98, "bonded": "C to 1 Rh (×6); O to 2 Rh"}}, "at_the_top": {"bonds_to_the_slab_Å": {"C1–Rh(s)": [2.24], "H2–Rh(s)": [1.93], "C5–Rh(s)": [2.15], "C6–Rh(s)": [2.13], "C8–Rh(s)": [2.22], "C10–Rh(s)": [2.21], "C12–Rh(s)": [2.12], "O14–Rh(s)": [1.95, 1.97]}, "own_bonds_Å": {"C1–C5": 1.45, "C5–C6": 1.48, "C6–C8": 1.47, "C8–C10": 1.43, "C5–C12": 1.48, "C10–C12": 1.47}, "bader_charge_e": -0.76, "bader_charges_e": {"C1": -0.15, "C5": -0.06, "C6": -0.09, "C8": -0.09, "C10": -0.09, "C12": -0.09, "O14": -0.82}, "work_function_eV": {"clean": 5.37, "with_it": 4.57}, "d_band_centre_of_the_bonded_atoms_when_clean_eV": -1.69, "largest_move_of_a_slab_atom_Å": 0.21, "wavenumbers_cm-1": "1336i 102 113 123 239 312 322 332 377 388 407 525 553 579 601 641 754 760 769 791 810 870 874 916 963 967 1029 1086 1165 1198 1243 1263 1308 1334 1362 1420 2977 3016 3017 3057 3089 3101", "structure_Å": "C1 0.00 0.00 2.42; H2 -0.56 0.97 1.52; H3 0.37 0.86 3.00; H4 -0.93 -0.42 2.82; C5 1.02 -0.97 2.06; C6 2.48 -0.68 2.06; H7 2.86 0.19 2.61; C8 3.15 -1.98 2.15; H9 4.17 -2.10 2.52; C10 2.17 -3.03 2.15; H11 2.34 -4.04 2.53; C12 0.83 -2.43 2.05; H13 -0.02 -2.87 2.60; O14 -1.05 2.31 1.43; Rh(s) 0.27 -0.17 0.21; Rh(s) 2.98 -0.14 0.06; Rh(s) 3.02 -2.88 0.12; Rh(s) 0.29 -2.85 0.04; Rh(s) -2.46 2.54 0.10; Rh(s) 0.35 2.60 0.07"}}, "run_times": ["a search for a fragment's poses with the learned potential PET-MAD (93 atoms): 862 s on 16 vCPUs (Intel Xeon).", "a search for a step's saddles with the learned potential PET-MAD (94 atoms): 2,412 s on 16 vCPUs (AMD EPYC).", "rev-vdW-DF2 search for a saddle and its ends in our DFT code, with the learned potential PET-MAD choosing the steps (94 atoms): 2,987 s on 16 vCPUs (AMD EPYC).", "rev-vdW-DF2 relaxation of a slab in our DFT code (80 atoms): 67 s on 16 vCPUs (Intel Xeon).", "rev-vdW-DF2 single point on a slab in our DFT code, with a search for lower electronic states, 3 runs (80 to 94 atoms): 36 to 526 s each on 16 vCPUs (AMD EPYC, Intel Xeon).", "r²SCAN+rVV10 single point on a slab in our DFT code, with a search for lower electronic states, 2 runs (80 to 94 atoms): 157 to 249 s each on 16 vCPUs (AMD EPYC).", "optB88-vdW single point on a slab in our DFT code, with a search for lower electronic states, 2 runs (80 to 94 atoms): 59 to 129 s each on 16 vCPUs (AMD EPYC, Intel Xeon).", "RPBE single point on a slab in our DFT code, with a search for lower electronic states, 2 runs (80 to 94 atoms): 74 to 153 s each on 16 vCPUs (Intel Xeon).", "searches for saddles and their ends with a learned potential, and not DFT (94 atoms): 12 s on one shared H100.", "rev-vdW-DF2 force constants of an adsorbate by finite differences in our DFT code, 3 runs (94 atoms): 545 to 1,399 s each on 16 vCPUs (AMD EPYC, Intel Xeon)."]}